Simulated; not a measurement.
{"formula": "ZnCo2F6", "space_group": "P-31m", "property": "magnetic ordering temperature, exchange couplings and magnons", "method": {"name": "r²SCAN+U (U = 2.3 eV on Co) fit to collinear orders' energies, with a classical Monte Carlo", "program": "The DFT code and UppASD 6.0.2", "known_error": "On oxides and fluorides with a U it was mostly too low, and came within a quarter of the measured ordering temperature for 7 of 9 in our first test but only 1 of 11 in a second, where it gave 0.1 to 2 times the measured one, and it was far too high for a ferromagnetic iodide."}, "notes": ["The couplings are from the energies of collinear orders, with the relaxed crystal held. 14 runs were made, in cells of up to 18 atoms. The k-meshes have 45 to 96 points.", "The magnons are from linear spin-wave theory without anisotropy.", "The Curie–Weiss temperature is much rougher than an ordering temperature, and can have the wrong sign where couplings compete.", "A coupling's neighbours are the number of such pairs that an atom of its first site has, on average.", "With the same couplings, quantum spins S would have mean-field and Curie–Weiss temperatures (S + 1)/S times as large as these classical ones.", "With a U the couplings and magnons may still be too strong. Classical spins order too low, which can hide that in the temperature.", "The remaining notes are on the crystal's structure and ground state.", "In our tests on five chlorides and bromides, the gap in r²SCAN with a U was up to 1.5 eV too narrow. We have tested no fluoride, whose gap may be several eV too narrow.", "r²SCAN+U can choose the wrong magnetic order, or give one to a crystal that really has none."], "values": {"neel_temperature_K": 18, "mean_field_temperature_K": 32, "curie_weiss_temperature_K": 26, "model_keeps_the_order": true, "magnon_bandwidth_meV": 11, "fastest_magnon_speed_km_per_s": 0.55, "slowest_magnon_speed_km_per_s": 0.36, "mean_spins_with_what_they_induce_μB": {"Co": 3.0}, "chief_couplings": [{"pair": "Co–Co", "distance_Å": 3.0, "neighbours": 3, "spins": "parallel", "J_meV": 2.71}, {"pair": "Co–Co", "distance_Å": 4.39, "neighbours": 2, "spins": "opposed", "J_meV": -0.02}, {"pair": "Co–Co", "distance_Å": 5.19, "neighbours": 6, "spins": "parallel", "J_meV": -0.02}, {"pair": "Co–Co", "distance_Å": 5.32, "neighbours": 6, "spins": "opposed", "J_meV": -0.03}, {"pair": "Co–Co", "distance_Å": 5.99, "neighbours": 3, "spins": "parallel", "J_meV": -0.16}, {"pair": "Co–Co", "distance_Å": 6.8, "neighbours": 6, "spins": "opposed", "J_meV": -0.1}]}, "structure": {"cell": {"a": 5.189, "c": 4.392}, "sites": [["Zn", "1a", 0, 0, 0], ["Co", "2d", "1/3", "2/3", 0.5], ["F", "6k", 0.3304, 0, 0.2562]], "relaxed_in": "r²SCAN+U (U = 2.3 eV on Co)", "starting_structure": "a calculated one from the Alexandria database"}, "ground_state": {"method": "r²SCAN+U", "program": "dft", "energy_above_hull_meV_per_atom": 34, "magnetic_order": "antiferromagnetic"}, "notes_on_the_results": {"notes": ["They are fitted to E = −Σ J e·e over pairs of unit vectors, so a positive J favours parallel spins. There are 7 couplings, out to 7.4 Å, which take in those of longer bonds. Of the couplings, 1 is too small to tell from none, and taken as none. The fit has no separate term for one bond within that reach. The fit misses the energies by 0.00 meV per spin, where those energies span 8.3 meV per spin.", "All of one atom's couplings add up to: Co +8.35 meV. In such a sum each counts as positive where it favours this order. In the model, parallel spins lie 0.82 meV per spin above this order, with the structure held.", "In the model this order is stable against every small turn, so no spiral, canting or other order lies lower."]}, "run_times": {"this_property": ["r²SCAN+U single point, 14 runs (spin-polarised): from 10 s (9 atoms, 96 k-points) to 42 s (18 atoms, 48 k-points) on 4 vCPUs (AMD EPYC), summing to 4.9 min.", "UppASD, classical Heisenberg Monte Carlo temperature scan with the model's ground state and spin waves (4 spins and 52 couplings per cell, supercells of some thousands of spins): 20 s on 16 vCPUs (AMD EPYC).", "Together these used 25 vCPU-minutes."]}}